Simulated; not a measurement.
{"formula": "CsCeSiS4", "space_group": "Pnma", "property": "a calculation that gave no result", "of": {"calculation": "harmonic phonons", "settings": {"functional": "r2SCAN", "listed": true}}, "method": {"name": "harmonic phonons, for the crystal as relaxed in r²SCAN+rVV10", "program": "dft"}, "notes": ["The remaining notes are on the crystal's structure and ground state.", "r²SCAN leaves the 4f electron of trivalent Ce at the Fermi level, which can make an insulator a metal. A partly filled 4f shell has several states in r²SCAN, and a calculation can end in one that is up to 0.1 eV per atom above the lowest.", "r²SCAN+rVV10 can choose the wrong magnetic order, or give one to a crystal that really has none."], "caution": "The crystal's structure or ground state is in some doubt; see the notes after the results.", "structure": {"cell": {"a": 17.785, "b": 6.665, "c": 6.46}, "sites": [["Cs", "4c", 0.217, 0.25, 0.0082], ["Ce", "4c", 0.4769, 0.25, 0.2118], ["Si", "4c", 0.4124, 0.25, 0.7152], ["S", "4c", 0.0283, 0.25, 0.8676], ["S", "4c", 0.3421, 0.25, 0.4539], ["S", "8d", 0.1056, 0.4988, 0.4114]], "relaxed_in": "r²SCAN+rVV10", "starting_structure": "a calculated one from the Materials Project"}, "ground_state": {"method": "r²SCAN+rVV10", "program": "dft", "energy_above_hull_meV_per_atom": 0, "magnetic_order": "ferromagnetic", "kind_of_order_is_decided_in_this_method": false}, "notes_on_the_results": {"notes": ["It was stopped before it finished.", "The remaining notes are on the crystal's structure and ground state.", "The magnetic order is undecided, since the lowest states are too close to rank with confidence.", "Beside the open 4f shell of trivalent Ce, the gap in r²SCAN+rVV10 usually opens at the 4f levels, and one of this size was typically a third of HSE06's in our tests."]}, "run_times": {"this_calculation": ["r²SCAN+rVV10 single point, with its SCF unconverged, 85 runs (spin-polarised): from 22 min (28 atoms, 96 k-points) to 2.7 h (56 atoms, 48 k-points) on 16 vCPUs, summing to 152 h.", "r²SCAN+rVV10 single point (28 atoms, 96 k-points, spin-polarised): 4.2 min on 16 vCPUs (AMD EPYC).", "r²SCAN+rVV10 single point (28 atoms, 96 k-points, spin-polarised): 55 min on 32 vCPUs (AMD EPYC).", "PBEsol+U single point (28 atoms, 12 k-points, spin-polarised): 85 s on 4 vCPUs (AMD EPYC).", "Together these used 2470 vCPU-hours."]}}